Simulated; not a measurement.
{"title": "HCl breaking the Ge–Ge back bond of (*Ge)₃Ge(OCH₃), on Ge(111), with one H on each top Ge atom", "sort": "cleavage of a back bond", "process": "chemical etching, by neutral molecules or atoms in a vacuum, with no ions, light or solvent", "equation": "(*Ge)₃Ge(OCH₃) + HCl(g) → (*Ge)₂GeCl(OCH₃) + *GeH", "notation": "A star marks an atom that is bound to the rest of the solid, a dot a dangling bond, and (g) one molecule or atom in the gas.", "surface": "Ge(111), with one H on each top Ge atom. On the reacting Ge atom, OCH₃ took the place of H.", "molecules": ["HCl, hydrogen chloride"], "series": [{"series": "A molecule breaks one of a surface atom's bonds (the proton's relay: none; the surface: Ge(111), with one H on each top Ge atom; the site: 1; the bond: to *Ge (a back bond); the atom's end groups: (OCH₃); the atom's bonds to the solid: 3)", "what_changes": "the etchant", "here": "HCl"}, {"series": "A molecule breaks one of a surface atom's bonds (the etchant: HCl; the proton's relay: none; the surface: Ge(111), with one H on each top Ge atom; the site: 1; the bond: to *Ge (a back bond); the atom's bonds to the solid: 3)", "what_changes": "the atom's end groups", "here": "(OCH₃)"}, {"series": "A molecule breaks one of a surface atom's bonds (the etchant: HCl; the proton's relay: none; the atom's end groups: (OCH₃); the atom's bonds to the solid: 3; the kind of bond: one to the solid)", "what_changes": "the surface and its site", "here": "Ge(111), with one H on each top Ge atom; site 1; (*Ge)₃Ge(OCH₃); bond to *Ge (a back bond)"}], "method": {"slab": "The slab was cut from the bulk crystal, with 3 bilayers and an H-capped back. The lowest bilayer and its H are held. For this record DFT relaxed all but the 27 held atoms of the slab's 76 (Ge₅₄CH₂₀O), in a periodic cell of 12.00 by 12.00 Å at 120° (1.25 nm²) that is 27.5 Å high.", "dft": "Plane-wave PAW DFT, with a cutoff of 540 eV (around which the plane waves fade out), a 2×2 mesh of k-points shifted from Γ by 0.5 and 0.5 of a step, Gaussian smearing of 0.01 eV and a dipole correction. Each gas is one molecule in a box, at the same cutoff. Structures were converged on r²SCAN+rVV10's own forces, to 0.03 eV/Å unless a doubt says otherwise, by our optimiser, in which a learned potential only chooses the next point. Each energy is then a single point with a search for lower electronic states, magnetic ones included. The values in HSE06-D3(BJ), rev-vdW-DF2, RPBE and ωB97M-V are such single points on r²SCAN+rVV10's structures, and not those methods' own minima or saddles. RPBE has no dispersion term, so can put a state that dispersion binds, as it does a large adsorbed molecule, far too high.", "search": "Paths were searched with the potential PET-MAD (PET-MAD-S 1.6, learned from r²SCAN without spin), with D3(BJ) added. From 3 choices of reacting atoms it relaxed 101 poses with the bonds half made, tried to climb from 7 of them to saddles, and drove the bonds from 10 other starts, and found 6 paths, repeats included. 2 of the lowest paths were then tried in DFT. The record gives one that runs downhill from the gas if there is one, and otherwise the lowest, preferring those without side reactions. Each saddle has a negative curvature in DFT, and was followed down on both sides. A lower path, or another reaction altogether, may exist. Any barrier between the gas and the path's start wasn't searched for in DFT. Beside those counts, a second search from 27 new starts, with another learned potential, offered DFT one further path. The path that is given came from it. The lowest product was also sought by a second search, from new starts.", "zero_point_terms": "They are harmonic, from the vibrations of 12 atoms at and around the reacting bonds, with all the others held.", "warnings": "The optimiser's points go through the program's interface for dynamics, which can warn of a trajectory's energy whenever the search jumps to an unrelated structure. A real change of electronic state at a given structure shows against its single point, and is then listed as a doubt."}, "known_errors": ["Where 17 saddles from the same search were set against experiments, mostly for small molecules on silicon and metals, r²SCAN+rVV10's energy from the gas was off by 0.38 eV on average (70% of their mean size), and too low in 16. Against seven measured activation energies of eliminations from silanes, halodisilanes and germanes in the gas, r²SCAN+rVV10 with zero-point terms was off by 0.18 eV on average (8%), and missed our mark on the changes between like reactions (0.28 eV off, or about 100% of their mean size). On those molecules ωB97M-V (7%) and CCSD(T) (5%) met our marks. The highest step of one atom's removal didn't predict the measured activation energies of eight whole etches of Si and SiO₂, and missed our mark. Three of those, all by halogens or their atoms, had a stage for which no path to a stable product was found, and the other five were off by 0.8 eV on average (about 80%).", "In a random 44 steps with a whole barrier, a harder search from another seed moved that by a mean 0.04 eV (3%), and lowered no highest saddle by over 0.05 eV, but in two it found only a barrier 0.3 or 0.5 eV (5 or 48%) higher. Of eight with a partial or stray path, it lowered one by 1.05 eV (75% of those barriers' mean). Of 11 with no barrier, it gave a saddle in one. ", "Energies are electronic ones, extrapolated to no smearing, with no zero-point, thermal or entropy terms and no spin–orbit coupling. They hold for this slab and coverage, and the slab's size wasn't varied for this case."], "reacting_bonds": {"mechanism_searched": "The reacting Ge atom gains Cl, and the Ge atom from which it parts gains H.", "site_and_mechanism": "directly", "bonds_to_form": ["Ge46–Cl77", "Ge39–H78"], "bonds_to_break": ["Cl77–H78", "Ge46–Ge39"]}, "outcome": "One saddle was found on the path.", "values": [{"quantity": "barrier", "definition": "The energy of the saddle less that of the path's start.", "eV": {"r²SCAN+rVV10": 1.91, "HSE06-D3(BJ)": 2.08, "rev-vdW-DF2": 1.82, "RPBE": 2.09, "ωB97M-V": 2.17}, "agreement": "The slab's 4 methods with dispersion span 0.35 eV, or 18% of r²SCAN+rVV10's value.", "zero_point_term_to_add_eV": {"r²SCAN+rVV10": -0.09}}, {"quantity": "saddle's energy from the gas", "definition": "The energy of the saddle less that of the reactants apart. It's negative where the saddle lies below the gas's level.", "eV": {"r²SCAN+rVV10": 1.46, "HSE06-D3(BJ)": 1.61, "rev-vdW-DF2": 1.39, "RPBE": 1.97, "ωB97M-V": 1.77}, "agreement": "The slab's 4 methods with dispersion agree on the sign, and span 0.38 eV, or 26% of r²SCAN+rVV10's value. RPBE, without dispersion, has the same sign as r²SCAN+rVV10.", "zero_point_term_to_add_eV": {"r²SCAN+rVV10": -0.04}}, {"quantity": "reverse barrier", "definition": "The energy of the saddle less that of the path's end.", "eV": {"r²SCAN+rVV10": 1.31, "HSE06-D3(BJ)": 1.37, "rev-vdW-DF2": 1.17, "RPBE": 1.21, "ωB97M-V": 1.62}, "agreement": "The slab's 4 methods with dispersion span 0.45 eV, or 34% of r²SCAN+rVV10's value.", "zero_point_term_to_add_eV": {"r²SCAN+rVV10": -0.09}}, {"quantity": "adsorption energy", "definition": "The energy of the path's start less that of the reactants apart. It's negative where the gas binds, before it reacts. Only places near the reacting sites were searched.", "eV": {"r²SCAN+rVV10": -0.45, "HSE06-D3(BJ)": -0.47, "rev-vdW-DF2": -0.43, "RPBE": -0.12, "ωB97M-V": -0.39}, "agreement": "The slab's 4 methods with dispersion agree on the sign, and span 0.08 eV, or 18% of r²SCAN+rVV10's value. RPBE, without dispersion, has the same sign as r²SCAN+rVV10.", "zero_point_term_to_add_eV": {"r²SCAN+rVV10": 0.05}}, {"quantity": "reaction energy", "definition": "The energy of the path's end less that of the reactants apart. It's negative where the step releases energy. The product is the minimum in which this path ends, and may not be the lowest.", "eV": {"r²SCAN+rVV10": 0.16, "HSE06-D3(BJ)": 0.24, "rev-vdW-DF2": 0.22, "RPBE": 0.75, "ωB97M-V": 0.15}, "agreement": "The slab's 4 methods with dispersion agree on the sign, and span 0.09 eV, or 56% of r²SCAN+rVV10's value. RPBE, without dispersion, has the same sign as r²SCAN+rVV10.", "zero_point_term_to_add_eV": {"r²SCAN+rVV10": 0.05}}], "rate_constants": {"about": "log₁₀ of rates in s⁻¹ over one saddle at one site, by harmonic transition-state theory. Each takes its method's energies, and r²SCAN+rVV10's quantum vibrations of the atoms that the zero-point terms cover, with those under 50 cm⁻¹ raised to that. The spread is that of the methods with dispersion. It isn't the whole error, since tunnelling, other paths, anharmonic motion and the other atoms' entropy are left out. None is given where a barrier is too low for the theory, or from a molecule that the method binds by under 3kT. They haven't been checked against measurements, and aren't rates of growth or etching.", "tables": [{"of": "From the gas over the saddle. It's for a free site and an ideal gas at 1 Torr, and holds while adsorbed molecules mostly desorb again. None is given where they would mostly fill the site.", "rates": [{"celsius": 25, "log10_per_second": {"r²SCAN+rVV10": -21.2, "HSE06-D3(BJ)": -23.6, "rev-vdW-DF2": -19.9, "RPBE": -29.7, "ωB97M-V": -26.4}, "spread_in_decades": 6.5}, {"celsius": 250, "log10_per_second": {"r²SCAN+rVV10": -10.8, "HSE06-D3(BJ)": -12.2, "rev-vdW-DF2": -10.1, "RPBE": -15.6, "ωB97M-V": -13.8}, "spread_in_decades": 3.7}, {"celsius": 600, "log10_per_second": {"r²SCAN+rVV10": -5.1, "HSE06-D3(BJ)": -6.0, "rev-vdW-DF2": -4.7, "RPBE": -8.0, "ωB97M-V": -6.9}, "spread_in_decades": 2.2}]}, {"of": "From the path's start over the saddle. The molecule can desorb instead, so this doesn't rank gases by how readily they react.", "rates": [{"celsius": 25, "log10_per_second": {"r²SCAN+rVV10": -18.5, "HSE06-D3(BJ)": -21.4, "rev-vdW-DF2": -16.9, "RPBE": null, "ωB97M-V": -22.8}, "spread_in_decades": 5.9}, {"celsius": 250, "log10_per_second": {"r²SCAN+rVV10": -5.1, "HSE06-D3(BJ)": -6.8, "rev-vdW-DF2": -4.3, "RPBE": null, "ωB97M-V": -7.6}, "spread_in_decades": 3.3}, {"celsius": 600, "log10_per_second": {"r²SCAN+rVV10": 2.0, "HSE06-D3(BJ)": 1.0, "rev-vdW-DF2": 2.5, "RPBE": null, "ωB97M-V": 0.5}, "spread_in_decades": 2.0}]}, {"of": "Backwards from the path's end over the saddle.", "rates": [{"celsius": 25, "log10_per_second": {"r²SCAN+rVV10": -7.8, "HSE06-D3(BJ)": -8.9, "rev-vdW-DF2": -5.5, "RPBE": -6.2, "ωB97M-V": -13.1}, "spread_in_decades": 7.6}, {"celsius": 250, "log10_per_second": {"r²SCAN+rVV10": 1.2, "HSE06-D3(BJ)": 0.6, "rev-vdW-DF2": 2.5, "RPBE": 2.1, "ωB97M-V": -1.8}, "spread_in_decades": 4.3}, {"celsius": 600, "log10_per_second": {"r²SCAN+rVV10": 6.1, "HSE06-D3(BJ)": 5.7, "rev-vdW-DF2": 6.9, "RPBE": 6.6, "ωB97M-V": 4.3}, "spread_in_decades": 2.6}]}]}, "notes": ["A separate search over sites and conformers found no product of this equation alone that lies more than 0.05 eV below this path's."], "states": {"about": "All of these are r²SCAN+rVV10's, unless a key names another method. An atom's number is its place in the cell, and a bonded neighbour is any atom within about 1.3 times the sum of the covalent radii, which at a saddle can be a mere contact. Energies count from the surface before the step, with any arriving gas far away. An imaginary wavenumber is from DFT's curvature along a direction that the optimiser's model gave, so its size is a lower limit. Stiff vibrations are the harmonic ones above 1300 cm⁻¹, of the atoms around the reacting bonds alone. Bader's charges are left out where their basins were doubtful, and on a slab with covalent bonds between like atoms, where their signs can mislead. Löwdin's are on another scale, and are too positive by the electrons that their orbitals miss, as their mean shows. A slab's gap and edges are those of the whole thin slab at its k-points, surface states and underside included, so they aren't the material's own. Those points omit Γ, so they can overstate even the slab's gap, and serve only to compare states. Where a molecule has no bound empty level, its LUMO is a state of its box. The dipole is the whole cell's, and is positive where its positive end is on top.", "in_order": [{"state": "the surface before the step", "is": "a minimum", "lengths_Å": {"Ge46–Ge39": 2.42}, "stiff_vibrations_per_cm": [2049, 2053], "bonded_neighbours_Å": {"Ge39": "Ge46 2.42, Ge54 2.43, Ge30 2.43, Ge48 2.43", "Ge46": "O72 1.80, Ge39 2.42, Ge40 2.45, Ge37 2.45"}, "loewdin_charges_e": {"Ge39": 0.01, "Ge46": 0.5, "mean of all atoms": 0.03}, "gap_eV": {"r²SCAN+rVV10": 1.48, "HSE06-D3(BJ)": 1.82}, "band_edges_from_the_vacuum_eV": {"r²SCAN+rVV10": {"highest_filled": -4.67, "lowest_empty": -3.19}, "HSE06-D3(BJ)": {"highest_filled": -4.85, "lowest_empty": -3.02}}, "dipole_e_Å": 0.02}, {"state": "the arriving gas", "is": "a molecule of HCl", "lengths_Å": {"Cl77–H78": 1.28}, "stiff_vibrations_per_cm": [2974], "bonded_neighbours_Å": {"Cl77": "H78 1.28", "H78": "Cl77 1.28"}, "loewdin_charges_e": {"Cl77": -0.19, "H78": 0.28, "mean of all atoms": 0.05}, "homo_lumo_gap_eV": {"r²SCAN+rVV10": 7.77, "HSE06-D3(BJ)": 8.29}}, {"state": "the path's start", "is": "a minimum", "energy_eV": -0.45, "lengths_Å": {"Ge46–Cl77": 4.36, "Ge39–H78": 3.54, "Cl77–H78": 1.35, "Ge46–Ge39": 2.43}, "stiff_vibrations_per_cm": [2063, 2078, 2080], "bonded_neighbours_Å": {"Ge39": "Ge46 2.43, Ge54 2.44, Ge48 2.44, Ge30 2.44", "Ge46": "O72 1.83, Ge39 2.43, Ge40 2.45, Ge37 2.45", "Cl77": "H78 1.35", "H78": "Cl77 1.35"}, "loewdin_charges_e": {"Ge39": 0.0, "Ge46": 0.47, "Cl77": -0.31, "H78": 0.26, "mean of all atoms": 0.03}, "gap_eV": {"r²SCAN+rVV10": 1.48, "HSE06-D3(BJ)": 1.82}, "dipole_e_Å": -0.3}, {"state": "the saddle", "is": "a saddle", "energy_eV": 1.46, "lengths_Å": {"Ge46–Cl77": 2.88, "Ge39–H78": 1.76, "Cl77–H78": 1.87, "Ge46–Ge39": 2.96}, "angles_deg": {"H78–Cl77–Ge46": 38, "Ge39–Ge46–Cl77": 72, "Cl77–H78–Ge39": 144, "Ge46–Ge39–H78": 35}, "imaginary_wavenumber_per_cm": 538, "stiff_vibrations_per_cm": [2059, 2110], "bonded_neighbours_Å": {"Ge39": "H78 1.76, Ge54 2.42, Ge48 2.45, Ge30 2.48, Ge46 2.96", "Ge46": "O72 1.78, H78 1.81, Ge40 2.43, Ge37 2.44, Ge39 2.96", "Cl77": "none", "H78": "Ge39 1.76, Ge46 1.81"}, "loewdin_charges_e": {"Ge39": 0.08, "Ge46": 0.63, "Cl77": -0.48, "H78": 0.07, "mean of all atoms": 0.03}, "gap_eV": {"r²SCAN+rVV10": 1.28, "HSE06-D3(BJ)": 1.66}, "dipole_e_Å": -0.29}, {"state": "the path's end", "is": "a minimum", "energy_eV": 0.16, "lengths_Å": {"Ge46–Cl77": 2.21, "Ge39–H78": 1.54, "Cl77–H78": 2.81, "Ge46–Ge39": 3.53}, "stiff_vibrations_per_cm": [2036, 2063, 2068], "bonded_neighbours_Å": {"Ge39": "H78 1.54, Ge30 2.40, Ge54 2.41, Ge48 2.41", "Ge46": "O72 1.80, Cl77 2.21, Ge37 2.46, Ge40 2.47", "Cl77": "Ge46 2.21", "H78": "Ge39 1.54"}, "loewdin_charges_e": {"Ge39": 0.12, "Ge46": 0.69, "Cl77": -0.28, "H78": -0.07, "mean of all atoms": 0.03}, "gap_eV": {"r²SCAN+rVV10": 1.54, "HSE06-D3(BJ)": 1.88}, "dipole_e_Å": -0.04}]}, "structures": {"about": "Positions in Å of the reacting groups and the atoms that hold them, with the vacuum along +z. The minima and saddles are r²SCAN+rVV10's. The slab is periodic in its plane, so two bonded atoms may be printed a cell apart.", "the path's start": "Ge30 4.00 4.61 11.61; Ge37 1.99 8.09 14.06; Ge39 4.00 4.57 14.05; Ge40 6.03 8.09 14.07; Ge46 4.01 6.89 14.76; Ge48 6.02 3.45 14.85; Ge54 1.99 3.45 14.85; O72 3.98 6.73 16.59; Cl77 4.00 4.45 18.37; H78 3.99 5.45 17.47", "the saddle": "Ge30 4.01 4.66 11.65; Ge37 1.94 8.06 13.99; Ge39 4.03 4.50 14.13; Ge40 6.10 8.12 14.10; Ge46 4.01 7.31 15.04; Ge48 6.05 3.33 14.87; Ge54 1.98 3.45 14.87; O72 3.45 8.10 16.54; Cl77 5.51 5.78 16.97; H78 4.47 5.60 15.42", "the path's end": "Ge30 4.00 4.54 11.50; Ge37 1.96 8.18 14.17; Ge39 4.00 4.52 13.90; Ge40 6.06 8.17 14.16; Ge46 4.00 7.69 15.44; Ge48 6.00 3.51 14.81; Ge54 2.01 3.51 14.81; O72 3.92 9.06 16.61; Cl77 4.02 6.03 16.90; H78 4.00 6.04 14.09"}, "run_times": ["relaxations with the learned potential PET-MAD and D3(BJ) (76 atoms): 77 s on 8 vCPUs (AMD EPYC).", "r²SCAN+rVV10 relaxation, with the learned potential PET-MAD choosing the steps, 8 runs (76 to 78 atoms): 93 to 280 s each on 16 vCPUs (AMD EPYC, Intel Xeon).", "r²SCAN+rVV10 single point, with a search for lower electronic states, 11 runs (76 to 78 atoms): 126 to 626 s each on 16 vCPUs (AMD EPYC, AMD EPYC 9755, Intel Xeon).", "search for the step's paths with the learned potential PET-MAD and D3(BJ) (78 atoms): 1,723 s on 16 vCPUs (AMD EPYC).", "starts for a second search with the learned potential PET-MAD and D3(BJ) (78 atoms): 329 s on 8 vCPUs (AMD EPYC).", "searches for saddles and their ends with a learned potential, and not DFT (78 atoms): 25 s on one shared H100.", "single points on a second search's paths with the learned potential PET-MAD and D3(BJ) (78 atoms): 56 s on 4 vCPUs (AMD EPYC).", "r²SCAN+rVV10 relaxation of a molecule in the DFT code, with the learned potential PET-MAD choosing the steps (2 atoms): 11 s on 8 vCPUs (AMD EPYC).", "r²SCAN+rVV10 single point of a molecule in the DFT code, with a search for lower electronic states (2 atoms): 15 s on 8 vCPUs (AMD EPYC).", "r²SCAN+rVV10 search for saddles and their ends in the DFT code, with the learned potential PET-MAD choosing the steps (78 atoms): 1,536 s on 16 vCPUs (Intel Xeon).", "search for the lowest product with the learned potential PET-MAD and D3(BJ) (78 atoms): 242 s on 16 vCPUs (AMD EPYC).", "first guesses at the step's saddles with the learned potential PET-MAD and D3(BJ) (78 atoms): 198 s on 16 vCPUs (Intel Xeon).", "relaxations with a learned potential, and not DFT (78 atoms): 59 s on one shared H100.", "checks of the proposed structures with the learned potential PET-MAD and D3(BJ) (78 atoms): 17 s on 8 vCPUs (Intel Xeon).", "rev-vdW-DF2 single point of a molecule in the DFT code, with a search for lower electronic states (2 atoms): 12 s on 8 vCPUs (AMD EPYC).", "RPBE single point of a molecule in the DFT code, with a search for lower electronic states (2 atoms): 6 s on 8 vCPUs (AMD EPYC).", "HSE06-D3(BJ) single point of a molecule in the DFT code, with a search for lower electronic states (2 atoms): 14 s on 8 vCPUs (AMD EPYC).", "ωB97M-V single point of a molecule in the DFT code, with a search for lower electronic states (2 atoms): 33 s on 8 vCPUs (AMD EPYC).", "rev-vdW-DF2 single point, with a search for lower electronic states (76 atoms): 180 s on 16 vCPUs (Intel Xeon).", "RPBE single point, with a search for lower electronic states (76 atoms): 73 s on 16 vCPUs (AMD EPYC).", "HSE06-D3(BJ) single point, with a search for lower electronic states (76 atoms): 3,323 s on 16 vCPUs (Intel Xeon).", "ωB97M-V single point, with a search for lower electronic states (76 atoms): 3,980 s on 16 vCPUs (Intel Xeon).", "rev-vdW-DF2 single points on 3 structures in the DFT code, with a search for lower electronic states (78 atoms): 564 s on 16 vCPUs (Intel Xeon).", "RPBE single points on 3 structures in the DFT code, with a search for lower electronic states (78 atoms): 808 s on 16 vCPUs (Intel Xeon).", "HSE06-D3(BJ) single points on 3 structures in the DFT code, with a search for lower electronic states (78 atoms): 3,565 s on 16 vCPUs (Intel Xeon).", "ωB97M-V single points on 3 structures in the DFT code, with a search for lower electronic states (78 atoms): 15,610 s on 16 vCPUs (Intel Xeon).", "r²SCAN+rVV10 force constants by finite differences in the DFT code, 4 runs (76 to 78 atoms): 832 to 1,876 s each on 16 vCPUs (AMD EPYC, Intel Xeon).", "r²SCAN+rVV10 force constants by finite differences in the DFT code (2 atoms): 27 s on 8 vCPUs (AMD EPYC)."]}